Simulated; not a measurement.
{"formula": "Pd3Au5", "space_group": "Cmmm", "property": "electric field gradients and quadrupole couplings", "method": {"name": "r²SCAN", "program": "dft", "known_error": "These runs use's own PAW data, which differ from the ground state's."}, "notes": ["The gradients are for atoms at rest. Vzz is the tensor's principal value of largest size. A coupling is the size of eQVzz/h, for the isotope's tabulated quadrupole moment Q (Stone, IAEA, INDC(NDS)-0833, 2021). A site's number counts its element's sites in the structure's order.", "Spin–orbit coupling is left out, which can move the gradients at and beside Au. In our tests it moved some heavy elements' by next to nothing, and Bi's in Bi₂Se₃ by over half."], "caution": "Some of these results are doubtful; see the notes after them.", "structure": {"cell": {"a": 7.935, "b": 8.164, "c": 4.072}, "sites": [["Pd", "2a", 0, 0, 0], ["Pd", "4j", 0, 0.2522, 0.5], ["Au", "2b", 0.5, 0, 0], ["Au", "4e", 0.25, 0.25, 0], ["Au", "4h", 0.2435, 0, 0.5]], "relaxed_in": "r²SCAN", "starting_structure": "a calculated one from the Alexandria database"}, "values": {"sites": {"Pd1": {"Vzz_1e21_V_per_m2": null}, "Pd2": {"Vzz_1e21_V_per_m2": null}, "Au1": {"Vzz_1e21_V_per_m2": 2.34, "asymmetry": 0.82, "Vzz_axis": "along a", "isotope": "197Au", "quadrupole_coupling_size_MHz": 30.9, "highest_NQR_line_MHz": 17.1}, "Au2": {"Vzz_1e21_V_per_m2": 2.22, "asymmetry": 0.41, "Vzz_axis": "at 35° to its shortest bond (to Au)", "isotope": "197Au", "quadrupole_coupling_size_MHz": 29.3, "highest_NQR_line_MHz": 15.0}, "Au3": {"Vzz_1e21_V_per_m2": 1.83, "asymmetry": 0.51, "Vzz_axis": "along c", "isotope": "197Au", "quadrupole_coupling_size_MHz": 24.2, "highest_NQR_line_MHz": 12.6}}}, "ground_state": {"method": "r²SCAN", "program": "dft", "energy_above_hull_meV_per_atom": 10, "magnetic_order": "none"}, "notes_on_the_results": {"notes": ["In 10²¹ V/m², Vzz comes out as +0.72 (asymmetry 0.77) at Pd1 and −0.15 (asymmetry 0.04) at Pd2. That isn't given as a value, since it changes much with the k-points.", "At Au1, a coarser mesh of k-points changes the gradient by 14%.", "At Au2, a coarser mesh of k-points changes the gradient by 11%.", "At Au3, a coarser mesh of k-points changes the gradient by 9%.", "By Löwdin's projections in the DFT code, Au1's d orbitals hold 9.76 electrons, and dxy + dx²−y² − (dxz + dyz)/2 − dz² is +0.01, with z along the axis of Vzz; Au2's d orbitals hold 9.74 electrons, and dxy + dx²−y² − (dxz + dyz)/2 − dz² is +0.01, with z along the axis of Vzz; Au3's d orbitals hold 9.74 electrons, and dxy + dx²−y² − (dxz + dyz)/2 − dz² is +0.01, with z along the axis of Vzz. These counts move charge from anions to cations, so they compare only between sites with like neighbours, and to about 0.03 electron. A positive imbalance makes Vzz more positive, but uneven p orbitals, which aren't counted, often outweigh it.", "The gradient at Au1, Au2 and Au3 is less sure than the known error says. Those of linear gold(I) were 11 to 38% too small, and those of square-planar gold(III) up to 1.9 mm/s off, most of all where the measured one is near zero.", "Where the asymmetry is near 1, Vzz's sign and axis say little."]}, "run_times": {"this_property": ["r²SCAN single point with electric field gradients (8 atoms, 3,072 k-points): 70 s on 4 vCPUs (Intel Xeon).", "r²SCAN single point with electric field gradients on a coarser k-mesh as a check (8 atoms, 1,440 k-points): 36 s on 4 vCPUs (Intel Xeon).", "r²SCAN single point (8 atoms, 700 k-points): 37 s on 4 vCPUs (AMD EPYC).", "Together these used 9.5 vCPU-minutes."]}}